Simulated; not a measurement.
{"formula": "TiWMn2", "space_group": "P4/mmm", "property": "relaxed structure and formation energy", "method": {"name": "r²SCAN", "program": "dft", "known_error": "On alloys and other crystals with few anions or none in our tests, it missed measured formation enthalpies by 0.05 eV per atom and volumes by 1.5% on average. Its competing phases and elements may have used any of our builds. Put on one zero, their energies agreed within 0.13 meV per atom in nine of ten, but about one magnetic run in fifty ended in another state."}, "notes": ["A learned potential took the relaxation's first steps, and DFT finished it. No distortion of lower symmetry was looked for, except any that an order of spins or orbitals brings, so the crystal may be unstable against one.", "The values with spin–orbit coupling rest on a further run, with no atom moved. All the others leave it out.", "In our tests the cohesive energies of 22 transition metals missed by 0.4 eV per atom on average, and a compound carries its elements' errors in proportion.", "The states at the Fermi level are averaged over about 0.1 eV.", "The formation energy is relative to ω-Ti (lower in r²SCAN than its usual form), bcc W and antiferromagnetic δ-Mn (lower in r²SCAN than its usual form)."], "structure": {"cell": {"a": 4.196, "c": 2.962}, "sites": [["Ti", "1a", 0, 0, 0], ["W", "1c", 0.5, 0.5, 0], ["Mn", "2e", 0, 0.5, 0.5]], "relaxed_in": "r²SCAN", "before_relaxation": {"source": "a calculated one from the Open Quantum Materials Database", "space_group": "P4/mmm", "cell": {"a": 4.204, "c": 2.968}, "sites": [["Ti", "1a", 0, 0, 0], ["W", "1c", 0.5, 0.5, 0], ["Mn", "2e", 0, 0.5, 0.5]]}}, "values": {"formation_energy_eV_per_atom": -0.061, "energy_above_hull_meV_per_atom": 44, "cohesive_energy_eV_per_atom": 4.84, "band_gap_eV": 0.0, "states_at_fermi_level_per_eV_per_atom": 0.23, "unenhanced_sommerfeld_coefficient_mJ_per_K2_per_mol_of_atoms": 0.55, "density_g_per_cm3": 10.88, "volume_Å3_per_atom": 13.03, "magnetic_order": "none", "formation_energy_with_spin_orbit_eV_per_atom": -0.059, "band_gap_with_spin_orbit_eV": 0.0, "states_at_fermi_level_with_spin_orbit_per_eV_per_atom": 0.23, "dimensions_of_bonding": 3, "is_polar": false, "nearest_neighbours_Å": {"Ti–Mn": 2.57, "W–Mn": 2.57}, "neighbours": {"Ti": "8 Mn at 2.57 Å, 2 Ti at 2.96 Å and 4 W at 2.97 Å", "W": "8 Mn at 2.57 Å, 2 W at 2.96 Å and 4 Ti at 2.97 Å", "Mn": "4 Ti at 2.57 Å, 4 W at 2.57 Å and 6 Mn (2 at 2.96 and 4 at 2.97 Å)"}, "lowest_mixture_of_other_formulas": [{"formula": "TiMn2", "space_group": "P6_3/mmc", "share_of_atoms": 0.7, "formation_energy_eV_per_atom": -0.134, "structure_is_from": "the Materials Project"}, {"formula": "TiW15", "space_group": "Pm-3m", "share_of_atoms": 0.267, "formation_energy_eV_per_atom": -0.043, "structure_is_from": "our own calculations"}, {"formula": "Mn", "share_of_atoms": 0.033}], "energy_above_that_mixture_meV_per_atom": 44}, "notes_on_the_results": {"notes": ["The hull is built from a list of measured and predicted phases of these elements, in the same method. Most of those were relaxed by a learned potential and then loosely by DFT, which in a few left the potential's cell as it was. Where a further search of such a phase's structure and magnetic order ended lower and lowers the hull, that result counts.", "Another structure of this formula, one from the Materials Project in space group Fm-3m, lies 18 meV per atom below the crystal. That structure has a formation energy of −0.079 eV per atom and 13.0 Å³ per atom, and is listed with 4 atoms in its primitive cell. On its own mesh of k-points, that structure's gap is zero in r²SCAN.", "No lower state came from starting with parallel or opposed spins.", "Its electrons could fill whole bands, but these overlap the next by at least 1.55 eV."]}, "run_times": {"relaxation_and_ground_state": ["The learned potential PET-OMat, first guess at the structure, which DFT may not use (4 atoms): 7 s on 4 vCPUs (Intel Xeon).", "r²SCAN single point, 18 runs: from 5 s (4 atoms, 576 k-points, light settings) to 27 s (16 atoms, 144 k-points, spin-polarised, light settings) on 4 vCPUs (AMD EPYC), summing to 4.0 min.", "r²SCAN relaxation (4 atoms, 700 k-points, 5 steps): 9 s on 4 vCPUs (AMD EPYC).", "r²SCAN relaxation (4 atoms, 3,872 k-points, 5 steps): 9 s on 16 vCPUs (AMD EPYC).", "r²SCAN single point, 2 runs (4 atoms, spin-polarised, light settings): 14 s (504 k-points) and 17 s (512 k-points) on 4 vCPUs (AMD EPYC).", "r²SCAN single point with band energies (4 atoms, 882 k-points, bands at 354 k-points): 8 s on 4 vCPUs (AMD EPYC).", "r²SCAN single point with density of states (4 atoms, 2,662 k-points): 10 s on 4 vCPUs (AMD EPYC).", "r²SCAN+SOC single point with density of states (4 atoms, 2,662 k-points): 17 s on 16 vCPUs (AMD EPYC).", "Together these used 27 vCPU-minutes."]}}